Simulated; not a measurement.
{"formula": "CaYbInSe4", "space_group": "Pnma", "property": "relaxed structure and formation energy", "method": {"name": "r²SCAN+rVV10", "program": "our DFT code", "known_error": "On compounds with a large volume per atom in our tests, it missed measured formation enthalpies by 0.06 eV per atom and volumes by 1.7% on average. Its competing phases and elements may have used any of our builds. Put on one zero, their energies agreed within 0.13 meV per atom in nine of ten, but about one magnetic run in fifty ended in another state."}, "notes": ["A learned potential took the relaxation's first steps, and DFT finished it. No distortion of lower symmetry was looked for, except any that an order of spins or orbitals brings, so the crystal may be unstable against one.", "The values with spin–orbit coupling rest on a further run, with no atom moved and the spins started along c. All the others leave it out. In our tests on six compounds, our DFT code and VASP differed by 0.01 eV per atom on average in the coupling's effect on the formation energy.", "The hull is built from a list of measured and predicted phases of these elements, in the same method. Most of those were relaxed by a learned potential and then loosely by DFT, which in a few left the potential's cell as it was.", "A label such as Se1 counts that element's sites, in the structure's order.", "The formation energy is relative to fcc Ca, fcc Yb, fcc In and trigonal Se.", "Our list of phases has no other structure of this formula, so none was compared.", "r²SCAN binds trivalent Yb too weakly, by about 0.6 eV for each Yb atom beyond its usual error, and divalent YbCl₂ by 0.4, in our tests against measurement. It also puts Yb's filled 4f levels too high, which narrows the gap of a compound of divalent Yb or closes it.", "Its gap is called direct or indirect in the zone of the magnetic cell, which is twice as large as the crystal's primitive cell and folds its bands.", "Its band edges weren't searched for again with spin–orbit coupling, so its gap with that may be too wide. Its two gaps alone don't show whether spin–orbit coupling has inverted the bands.", "Beside the open 4f shell of trivalent Ce, Eu or Yb, the gap in r²SCAN+rVV10 usually opens at the 4f levels, and was 4 to 8 times too narrow in our tests on five oxides.", "r²SCAN+rVV10 can choose the wrong magnetic order, or give one to a crystal that really has none."], "values": {"formation_energy_eV_per_atom": -1.561, "energy_above_hull_meV_per_atom": 43, "cohesive_energy_eV_per_atom": 4.12, "band_gap_eV": 0.13, "gap_is_direct": false, "least_direct_gap_eV": 0.14, "density_g_per_cm3": 5.3, "volume_Å3_per_atom": 28.81, "magnetic_order": "antiferromagnetic", "kind_of_order_is_decided_in_this_method": true, "net_moment_μB_per_formula_unit": 0.0, "formation_energy_with_spin_orbit_eV_per_atom": -1.571, "band_gap_with_spin_orbit_eV": 0.07, "dimensions_of_bonding": 3, "is_polar": false, "nearest_neighbours_Å": {"In–Se": 2.55, "Yb–Se": 2.84, "Ca–Se": 2.91}, "neighbours": {"Ca": "6 Se at 2.91 to 2.98 Å [CaSe₆ octahedron, angles 81 to 98°]", "Yb": "6 Se at 2.84 Å [YbSe₆ octahedron, angles 86 to 94°]", "In": "4 Se (1 at 2.55, 2 at 2.59 and 1 at 2.62 Å) [InSe₄ tetrahedron, angles 99 to 119°]", "Se1": "1 In at 2.62 Å, 2 Yb at 2.84 Å and 1 Ca at 2.91 Å", "Se2": "1 In at 2.55 Å, 2 Yb at 2.84 Å and 1 Ca at 2.95 Å", "Se3": "1 In at 2.59 Å, 1 Yb at 2.84 Å and 2 Ca at 2.93 and 2.98 Å"}, "shortest_distances_of_other_pairs_Å": {"Yb–In": 3.72, "Ca–In": 3.8}, "lowest_mixture_of_other_formulas": [{"formula": "Ca2Yb3Se6", "space_group": "C2/m", "share_of_atoms": 0.524, "formation_energy_eV_per_atom": -2.178, "structure_is_by_analogy": true}, {"formula": "In2Se3", "space_group": "I4_1/amd", "share_of_atoms": 0.357, "formation_energy_eV_per_atom": -0.674, "structure_is_by_analogy": true}, {"formula": "CaSe", "space_group": "Fm-3m", "share_of_atoms": 0.095, "formation_energy_eV_per_atom": -2.337, "structure_is_from": "the Materials Project"}, {"formula": "Se", "share_of_atoms": 0.024}], "energy_above_that_mixture_meV_per_atom": 43}, "structure": {"cell": {"a": 14.218, "b": 8.276, "c": 6.855}, "sites": [["Ca", "4c", 0.2325, 0.25, 0.4937], ["Yb", "4a", 0, 0, 0], ["In", "4c", 0.4091, 0.25, 0.9091], ["Se", "4c", 0.0742, 0.25, 0.7621], ["Se", "4c", 0.413, 0.25, 0.2805], ["Se", "8d", 0.1656, 0.5056, 0.232]], "relaxed_in": "r²SCAN+rVV10", "before_relaxation": {"source": "a calculated one from the Materials Project", "space_group": "Pnma", "cell": {"a": 14.531, "b": 8.321, "c": 7.064}, "sites": [["Ca", "4c", 0.234, 0.25, 0.4962], ["Yb", "4a", 0, 0, 0], ["In", "4c", 0.4124, 0.25, 0.9098], ["Se", "4c", 0.0759, 0.25, 0.7541], ["Se", "4c", 0.4095, 0.25, 0.2749], ["Se", "8d", 0.1669, 0.5074, 0.2375]]}}, "notes_on_the_results": {"notes": ["Through its 6 Se, Ca shares edges with 2 Yb and 1 In, and corners with 4 Ca (Ca–Se–Ca 132°), 4 Yb and 4 In. Through its 6 Se, Yb shares edges with 2 Ca, 2 Yb and 2 In, and corners with 4 Ca and 2 In. Through its 4 Se, In shares edges with 1 Ca and 2 Yb, and corners with 4 Ca and 2 Yb.", "The relaxed crystal is itself among the listed phases, one from the Materials Project, and the Materials Project or the COD lists a sample in its space group."]}, "run_times": {"relaxation_and_ground_state": ["The learned potential PET-MAD, first guess at the structure, which DFT may not use (28 atoms): 10 s on 4 vCPUs (Intel Xeon).", "Our DFT code, r²SCAN+rVV10 single point, 12 runs: from 22 s (28 atoms, 48 k-points, light settings) to 30 min (56 atoms, 60 k-points, spin-polarised) on 16 vCPUs, summing to 90 min.", "Our DFT code, r²SCAN+rVV10 single point, 2 runs (28 atoms, 48 k-points, spin-polarised, light settings): 9.6 to 14 min each on 4 vCPUs (Intel Xeon 6975P-C).", "Our DFT code, r²SCAN+rVV10 single point, 5 runs (spin-polarised): from 41 s (28 atoms, 108 k-points) to 5.1 min (56 atoms, 24 k-points, light settings) on one H100 GPU, summing to 9.7 min.", "Our DFT code, r²SCAN+rVV10 single point (28 atoms, 120 k-points, spin-polarised): 17 min on 32 vCPUs (AMD EPYC).", "Our DFT code, r²SCAN+rVV10 relaxation (28 atoms, 48 k-points, spin-polarised, 6 steps): 12 min on 16 vCPUs (AMD EPYC).", "Our DFT code, r²SCAN+rVV10 single point, with its SCF unconverged (28 atoms, 120 k-points, spin-polarised): 9.9 min on 16 vCPUs (AMD EPYC 9R45).", "Our DFT code, r²SCAN+rVV10 single point with band energies (56 atoms, 60 k-points, bands at 40 k-points, spin-polarised): 3.2 min on one H100 GPU.", "Our DFT code, r²SCAN+rVV10 single point with band energies (56 atoms, 60 k-points, bands at 12 k-points, spin-polarised): 26 min on 16 vCPUs (AMD EPYC).", "Our DFT code, r²SCAN+rVV10 single point with band energies (56 atoms, 8 k-points, bands at 11 k-points, spin-polarised): 2.1 min on 16 vCPUs (AMD EPYC).", "Our DFT code, r²SCAN+rVV10+SOC single point with band energies (56 atoms, 8 k-points, bands at 11 k-points): 8.9 min on 16 vCPUs (AMD EPYC).", "Together these used 50 vCPU-hours and 13 min of an H100."]}}